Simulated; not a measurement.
{"formula": "Nb3VS6", "space_group": "P6_322", "property": "dilute substitutional solute", "of": {"solute": "F", "on_the_site_of": "S"}, "method": {"name": "r²SCAN supercell, relaxed in a fixed cell and corrected for its strain", "program": "dft", "known_error": "In pure non-magnetic metals, plain r²SCAN missed 22 measured heats of solution by 0.13 eV on average and up to 0.5, 32 changes of volume by 0.6 Å³ and up to 3.8, with transition metals' the worst, and 18 bindings with a vacancy by 0.07 eV and up to 0.2, and all three heats at saturation were 0.3 to 0.7 eV too high; no compound was checked; no magnet was checked in this functional."}, "notes": ["One atom of F took the place of one of S in an antiferromagnetic supercell of 60 atoms that repeats every 10.0 Å, and the atoms were relaxed in the fixed cell.", "The remaining notes are on the crystal's structure and ground state.", "r²SCAN can give a metal moments that are too large, or that the real one lacks, and can choose the wrong order."], "caution": "Some of these results are doubtful; see the notes after them.", "values": {"replaces": "S", "heat_of_solution_from_its_element_eV": -3.05, "chemical_potential_of_the_replaced_atom_for_that_heat_from_its_element_eV": -2.24, "heat_of_solution_at_saturation_eV": 1.27, "change_of_volume_Å3_per_solute_atom": -2.7}, "structure": {"cell": {"a": 5.8, "c": 12.218}, "sites": [["Nb", "2a", 0, 0, 0], ["Nb", "4f", "1/3", "2/3", 0.5024], ["V", "2c", "1/3", "2/3", 0.25], ["S", "12i", 0.0032, 0.3346, 0.372]], "relaxed_in": "r²SCAN", "starting_structure": "a calculated one from the Materials Project"}, "ground_state": {"method": "r²SCAN", "program": "dft", "energy_above_hull_meV_per_atom": 0, "magnetic_order": "antiferromagnetic", "kind_of_order_is_decided_in_this_method": false}, "notes_on_the_results": {"notes": ["Its heat of solution on S is −3.05 eV, counted from F₂ molecules, so dissolving it gives off heat. That is for the growth of the host that favours the solute most, with a chemical potential, counted from the element at 0 K, of −2.24 eV for S, in equilibrium with solid VS from the Materials Project and solid Nb₁₄S₅ from the Materials Project. At saturation the heat on S is 1.27 eV, with chemical potentials, counted from the elements at 0 K, of −4.08 eV for F and −1.99 eV for S, in equilibrium with solid VF₂ from the Materials Project and solid Nb₃S₄ from the Materials Project. The higher the heat at saturation, the less dissolves there. The other elements' sites weren't calculated, and may be cheaper.", "Relaxing moves the nearest atoms: 1 V by under 0.01 Å; 3 Nb by 0.01 Å outwards on average. The F ends 0.29 Å off the site, and as nearest neighbours has 3 Nb at 2.29 to 2.37 Å and 1 V at 2.53 Å. By the cell's stress and the host's bulk modulus, each atom of F would shrink the crystal by 2.7 Å³, or 15% of a mean atom's volume. The F itself has next to no moment. The cell has a net moment of 0.68 μB.", "No site between the atoms was calculated. The cell was relaxed again after the F had been pushed 0.3 Å off its place, so that no symmetry could hold it. That gained no more than 0.02 eV. A lower form may still have been missed. Zero-point motion and the entropy of vibrations are left out.", "Only the neutral solute was calculated. The host's bands only touch or overlap slightly, so the real crystal may have a gap, and a charged solute may then cost less.", "The remaining notes are on the crystal's structure and ground state.", "The magnetic order is undecided, since the lowest states are too close to rank with confidence.", "The ground state's bands, in r²SCAN, touch or overlap only slightly, and that functional can close a real gap."]}, "run_times": {"this_property": ["Choice of a supercell: 3 s on 16 vCPUs (AMD EPYC).", "r²SCAN single point, 4 runs (spin-polarised): from 40 s (20 atoms, 540 k-points) to 8.3 min (60 atoms, 180 k-points) on 16 vCPUs (AMD EPYC), summing to 10 min.", "r²SCAN relaxation in a fixed cell, 3 runs (60 atoms, 3×3×3 k-mesh, spin-polarised): from 2.0 min (4 steps) to 4.3 min (6 steps) on 16 vCPUs (AMD EPYC), summing to 9.1 min.", "Together these used 5.2 vCPU-hours.", "Its runs, timed or not, include those on the perfect crystal, but not any shared ones behind its elements' energies and its competing phases."]}}